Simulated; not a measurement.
{"formula": "MgSe2O5", "space_group": "Pbcn", "property": "point defect", "of": {"defect": "Li on Mg's site"}, "method": {"name": "r²SCAN supercell at one k-point, searched from several starting structures in PBEsol, corrected for its size, and set against HSE06's band edges", "program": "VASP 6.6.1, with our DFT code for the band edges and the permittivity, and pydefect 0.10.1 for the correction", "known_error": "Twenty-four acceptors' levels were 0.26 eV from measured ones on average, and mostly too deep; formation energies were 0.5 eV off for Schottky and Frenkel pairs, nearly all in halides, and a like calculation of neutral oxygen vacancies was 0.8 eV off."}, "notes": ["Charges from +1 to −1 were calculated, in a supercell of 128 atoms whose images lie 12.4 Å apart. There, at one mean-value k-point, away from Γ, VASP relaxed nine defect structures with PBEsol, and then, with r²SCAN, the best at each charge that the defect held. A relaxation stops, often at its first step in the second functional, once it is predicted to gain under 4 meV more in the first or 8 meV in the second, and that gain is counted. One that runs out of steps may have up to 50 meV left. The size correction (after Kumagai and Oba) uses a static permittivity of 6.8 to 11.4 by axis.", "The remaining notes are on the crystal's structure and ground state.", "The gap in r²SCAN is typically 20 to 30% too narrow, by our tests."], "caution": "Some of these results are doubtful; see the notes after them.", "structure": {"cell": {"a": 6.825, "b": 10.39, "c": 6.044}, "sites": [["Mg", "4c", 0, 0.0601, 0.25], ["Se", "8d", 0.1329, 0.3456, 0.0304], ["O", "4c", 0, 0.4315, 0.25], ["O", "8d", 0.1576, 0.0679, 0.5477], ["O", "8d", 0.1912, 0.2086, 0.1572]], "relaxed_in": "r²SCAN", "starting_structure": "a calculated one from the Materials Project"}, "values": {"host_band_gap_eV": 4.4, "stable_charges": [0, -1], "further_charges_may_be_stable": true, "transition_levels": [{"charges": "0/-1", "above_valence_band_eV": null, "below_conduction_band_eV": null}], "formation_energy_with_fermi_level_at_valence_band_top_eV": {"0": null, "-1": 2.05}, "formation_energy_with_fermi_level_in_mid_gap_eV": -0.15, "growth_for_these_energies": {"favours_the_defect": "most", "chemical_potentials_from_elements_at_0_K_eV": {"Li": -3.44, "Mg": -5.82}, "in_equilibrium_with": ["O₂ gas at 1000 K and 1 bar", "elemental Se", "solid Li₂SeO₃ (structure by analogy)"]}}, "ground_state": {"method": "r²SCAN", "program": "our DFT code", "energy_above_hull_meV_per_atom": 0, "magnetic_order": "none"}, "notes_on_the_results": {"notes": ["Aligned by the mean electrostatic potential, HSE06's valence-band top lies 0.53 eV below r²SCAN's, and its conduction-band bottom 0.37 eV above r²SCAN's, whose gap is 3.50 eV with the supercell's settings. Unless it is said below, a deep level stays put while those edges move, so its depth changes by that edge's shift.", "The level (0/−1) isn't settled: at a charge of 0, the search for a trapped hole found only one that has at most a quarter of its orbital on any one atom, and whose depth this method can't give. Such a carrier can still be a small polaron that one atom shares with its neighbours. By r²SCAN or r²SCAN+rVV10, with the self-interaction taken out, most that we examined had over two thirds of their orbital on seven atoms. It isn't known whether the defect can turn positive.", "At a charge of −1, it has 6 O at 2.12 to 2.16 Å, where Mg had 6 O at 2.10 Å.", "These further numbers aren't settled. A state at a charge of 0 isn't counted, since a carrier might trap itself more deeply. If it is counted, then by r²SCAN's own states, at +1, 0 and −1, (0/−1) lies 0.05 eV above the valence-band top. A carrier in a wide orbital is counted from its band edge there, and moves with it from r²SCAN to HSE06. The energy of a hole in a wide orbital depends on the cell. At its one k-point, the perfect crystal's highest filled level lies 0.17 eV below the valence-band top. At a charge of 0 the search for a trapped hole found one that is bound by 0.73 eV, but only 22% of it lies on its leading atom. The distortion that traps the hole costs 0.84 eV, so that its light would peak at 2.83 eV.", "These numbers aren't settled, and are only for information. With the Fermi level at the valence-band top, the formation energy came out at 1.82 eV or less at a charge of 0. A bound isn't a run's energy, but that of the next charge with a weakly bound carrier added.", "With the Fermi level at the valence-band top, the formation energy is 3.25 eV at a charge of +1. By these runs that charge is never stable, and in a larger cell the defect may not keep it.", "O₂ is taken as no richer than at 1000 K and 1 bar, and all else is at 0 K. With the Fermi level less than 2.35 eV below the conduction-band bottom its energy is below zero, so it would form until it had pushed the Fermi level back.", "Only the nearest neighbours are listed, so longer bonds may be left out. HSE06 often makes so wide a gap too narrow, by a few tenths of an eV or, in the widest, by over 2 eV, so levels may lie further from one edge or both than is given, and one just inside the true gap may be missed. The edges' error also passes into the formation energies of charged states, and of those with a shallow or localised carrier."]}, "run_times": {"this_property": ["Our DFT code, r²SCAN single point (32 atoms, 24 k-points): 16 s on 4 vCPUs (AMD EPYC).", "Our DFT code, HSE06 single point with band energies (32 atoms, 18 k-points, bands at 1 k-point): 92 s on 16 vCPUs (AMD EPYC).", "Our DFT code, r²SCAN single point with band energies (32 atoms, 75 k-points, bands at 4 k-points): 11 s on 16 vCPUs (AMD EPYC).", "Our DFT code, r²SCAN DFPT Γ-point phonons, permittivity and Born charges with their ground state (32 atoms, 24 k-points, further k-points of its own for the field's response): 2.1 min on 16 vCPUs (AMD EPYC).", "pydefect, finite-size charge corrections, 14 runs: 2 to 3 s each on 4 vCPUs (AMD EPYC), summing to 36 s.", "Its runs, timed or not, include those on the perfect crystal, and any on an element, but not those behind its hull of competing phases."]}}